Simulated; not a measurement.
{"formula": "SiO2", "space_group": "P2_1/c", "property": "spin–orbit splittings at the band edges", "method": {"name": "r²SCAN with spin–orbit coupling", "program": "dft", "known_error": "In our tests on 11 semiconductors with no atom heavier than tellurium, r²SCAN's split-off energies were typically 5% under the measured ones (in Carrier and Wei, arXiv:cond-mat/0403409), while its gaps are usually too narrow, and its spin splittings have had only one test against measurement (Sakano et al., arXiv:1205.3005)."}, "notes": ["The bands, and so the gap, were made self-consistent with spin–orbit coupling, with no atom moved.", "The crystal has an inversion, which with time reversal keeps every level twofold, so no band's spins are split.", "Coordinates of k are in the reciprocal axes of the conventional cell.", "The remaining notes are on the crystal's structure and ground state.", "A crystal with this formula and space group has been made, but this one began from another, predicted structure, and needn't have the same arrangement of atoms.", "The gap in r²SCAN is typically 20 to 30% too narrow, by our tests."], "caution": "The crystal's structure or ground state is in some doubt; see the notes after the results.", "structure": {"cell": {"a": 5.102, "b": 8.171, "c": 9.377, "beta": 119.96}, "sites": [["Si", "4e", 0.1559, 0.2502, 0.105], ["Si", "4e", 0.2126, 0.6023, 0.2521], ["O", "4e", 0.0063, 0.1174, 0.1704], ["O", "4e", 0.0789, 0.7062, 0.0839], ["O", "4e", 0.2403, 0.0873, 0.7168], ["O", "4e", 0.4582, 0.1737, 0.118]], "relaxed_in": "r²SCAN", "starting_structure": "a calculated one from the Materials Project"}, "values": {"r²SCAN_gap_without_the_coupling_eV": 6.38, "r²SCAN_gap_with_the_coupling_eV": 6.38, "valence_top_at": "near k = (0.5, 0, −0.42)", "conduction_bottom_at": "Γ", "valence_spin_splitting_meV": 0, "valence_spin_splitting_coefficient_α_eV_Å": 0, "conduction_spin_splitting_meV": 0, "conduction_spin_splitting_coefficient_α_eV_Å": 0}, "measured": ["Measured on SiO2 (quartz, P3121): band gap 9.0 eV (approximate).", "Measured on SiO2 (α-quartz, P3121): band gap 8.9 eV."], "ground_state": {"method": "r²SCAN", "program": "dft", "energy_above_hull_meV_per_atom": 9, "magnetic_order": "none"}, "notes_on_the_results": {"notes": ["Without the coupling, neither edge is a threefold level that lies clear of the other bands, so no split-off energy is given.", "The remaining notes are on the crystal's structure and ground state.", "The crystal lies 9 meV per atom above another structure of this formula, a measured one (COD 9005017) in space group P3_221."]}, "run_times": {"this_property": ["r²SCAN+SOC single point with band energies (24 atoms, 36 k-points, with a search for the band edges over many further k-points): 9 s on 16 vCPUs (AMD EPYC)."]}}